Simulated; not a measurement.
{"film": "organosilicate glass (SiCOH) with one methyl group to each Si", "gas": "H₂", "method": "Plane-wave PAW DFT in VASP 6.6.1, at Γ, in fixed periodic cells with one neutral molecule or atom of the gas. The learned potential PET-MAD-S 1.6, with D3, proposed the sites and paths, and chose the optimiser's steps. Any structure here was then relaxed on r²SCAN+rVV10's own forces, with a cutoff of 400 eV and VASP's standard PAW datasets for most non-metals. Those settings also gave the vibrations, and leave multiple bonds such as N₂'s about 1% too long. Energies are single points at those structures, with more accurate datasets and a cutoff of 600 eV, in r²SCAN+rVV10, rev-vdW-DF2, PBE0-D3(BJ) and r²SCAN. The last lacks long-range dispersion, and any of them may prefer another site or path than the first's. Spin is assumed to be absent. Energies have no zero-point or thermal term, unless they say so.", "cells": "The film is modelled by 5 periodic cells, with no surface, which were chosen from 12 for a low energy and a wide gap. Each was built from chosen groups, with no dangling bond, by Wooten, Winer and Weaire's bond switching on our own rough springs, at a chosen 1.3 g/cm³, so its chemistry is assumed, and a deposited film has more defects. The learned potential PET-MAD-S 1.6 then relaxed each, with or without a brief anneal, and kept whichever of 70 or more local disturbances lowered it, and r²SCAN+rVV10 relaxed it to zero stress. This case tried 5 of them, with their atoms relaxed again in VASP.", "check_against_measurements": "This case has no verdict of its own. r²SCAN+rVV10's medians, with zero-point energy, were compared with measurements by marks that were set beforehand. Plain, melt-quenched amorphous SiO₂ passes, against silica glass. For He, Ne, H₂, O₂, Ar and N₂ the barriers to diffusion are off by 0.11 eV (14%) on average, and the permeabilities, at 200 to 1,000 °C, by a factor of 5. With Kr too, the permeabilities' activation energies are off by 0.16 eV (19%). Ar's barriers are too high, and O₂'s and N₂'s too low. SiO₂ of ordinary density that was built by bond switching is too open: its permeabilities are about 30 times too high, and their activation energies just miss their mark of 25%. A looser set of four barriers to diffusion, whose real films may differ from these cells, is off by 44%, and misses its mark of 35%. He's in amorphous ZrSiO₄ is within 1%, and water's is too low by under 10% in SiO₂ and by about a quarter in porous SiCOH, but H₂'s in hydrogenated carbon is six times too high. Against membranes that probably have pores or defects, with no mark, the activation energies of He and H₂ in SiC:H are six to eight times too high, and in the most methylated SiCOH, He's is about 20% too high and CO₂'s a third of the measured one. So a deposited film may pass a gas far more easily than these cells do.", "known_errors": "These are of the barrier to permeation in r²SCAN+rVV10, with percentages of the values' mean size. A case's cells scatter by 0.42 eV (37%) on average, as a standard deviation, so a median of five is itself rough. In cells of 22 films, nearly all of light elements, eight k-points or single points in a second code (our DFT code) each moved it by under 0.01 eV (under 1%) on average. Relaxing at the final settings moved it by 0.02 eV (1%), mostly through one cell that fell by a fifth. In the learned potential, eight copies of the cell with one molecule lowered it by 0.04 eV (3%) on average, and by up to 0.12 eV, in the 20 that converged. A harder search from another seed gave the same value, to 0.03 eV, in 24 of 28 cells, a lower one in two, a higher one in one, and no path in one. ", "film_alone": {"atoms_in_a_cell": {"Si": 22, "C": 22, "O": 33, "H": 66}, "density_g_per_cm3": 1.49, "median_gap_at_Γ_eV": {"r²SCAN+rVV10": 5.89, "rev-vdW-DF2": 5.12, "PBE0-D3(BJ)": 7.6, "r²SCAN": 6.04}}, "definitions": "A cell's path is the lowest that was found on which the gas can go on without end, in any one direction, through the periodic film. A window is a narrow place between two voids, and a top is a maximum of the energy along a path. The barrier to permeation is the highest top's energy minus the free gas's, and is negative where the whole path lies below that. The barrier to diffusion is that top's energy minus the cell's lowest site's, for a gas that has come to equilibrium among the sites. The gas has to stay whole, with no new covalent bond, though it may bind to a metal's ion, and H₂O, NH₃, HF and H₂ to any cation. Nothing here includes pinholes, cracks, grain boundaries, pores wider than a cell or transport after a reaction, any of which can carry far more in a real film. The potential searched the windows, dropping any hop in which the gas reacts, and it alone shows that a path joins up. DFT converged those of its tops that could be the highest, and their rivals, and then relaxed to both sides of the highest. A ring is a loop of the film's bonds at that top. The gas is followed in straight lines from the top to the minima on both sides, and may cross the smallest ring well before or after the top, which counts only if that ring is still whole. A larger ring is also named if one was found around the gas at the top. A top's lowest vibration is taken for the one along the path, and is left out. The gas's vibrations are harmonic, with the film held. One whose force constant is negative or under 0.05 eV/Å² is listed as soft, and is raised to that wherever it's used. The film's strain energy is that of its atoms as they stand, with the gas taken away, minus the relaxed film's. Two of the film's atoms count as bonded up to 0.33 Å beyond their covalent radii's sum, but not a metal to a metal, Si or Ge, nor two cations that only share an edge. A bond is listed as broken or made only if their distance also changes by more than 0.5 Å.", "cells_with_a_value": 5, "median_barrier_to_permeation_eV": {"r²SCAN+rVV10": 0.14, "rev-vdW-DF2": 0.13, "PBE0-D3(BJ)": 0.11, "r²SCAN": 0.21}, "methods_with_dispersion_agree_on_that": {"on_the_sign": true, "spread_eV": 0.03, "as_a_percent_of_r²SCAN+rVV10's": 21}, "median_barrier_to_diffusion_eV": {"r²SCAN+rVV10": 0.24, "rev-vdW-DF2": 0.26, "PBE0-D3(BJ)": 0.24, "r²SCAN": 0.24}, "r²SCAN+rVV10's_medians_with_the_gas's_zero-point_energy_eV": {"permeation": 0.21, "diffusion": 0.26}, "rough_permeability": {"about": "By transition-state theory at each cell's highest top alone: (kT/h) × (q_top/q_gas) × exp(−E/kT) × L²/(3V) ÷ RT. E is the barrier to permeation with no zero-point energy, L the path's repeat and V the cell's volume. q_top is the partition function of the gas's vibrations there, less the lowest, and q_gas the free ideal gas's in a unit volume, both from the bottoms of their wells. Every method takes r²SCAN+rVV10's vibrations. For a dilute gas, the flux through a film is this times the difference in pressure, divided by the thickness. It leaves out other paths and tops, tunnelling, the film's own motion and any change in the film on heating. It's therefore uncertain by a power of ten at best, and by many where the barrier is high, the film is cold or the cells differ.", "median_log10_of_mol_per_m_s_Pa": {"25 °C": {"r²SCAN+rVV10": -15.9, "rev-vdW-DF2": -15.8, "PBE0-D3(BJ)": -15.3, "r²SCAN": -17.2}, "200 °C": {"r²SCAN+rVV10": -14.6, "rev-vdW-DF2": -14.6, "PBE0-D3(BJ)": -14.3, "r²SCAN": -15.4}, "400 °C": {"r²SCAN+rVV10": -13.9, "rev-vdW-DF2": -13.9, "PBE0-D3(BJ)": -13.7, "r²SCAN": -14.5}}, "r²SCAN+rVV10's_in_each_cell": {"25 °C": [-14.7, -18.3, -16.5, -14.1, -15.9], "200 °C": [-13.9, -16.2, -15.0, -13.3, -14.6], "400 °C": [-13.5, -15.1, -14.2, -12.8, -13.9]}}, "by_cell": {"cell 1": {"search": "The potential tried 71 windows and relaxed 36 hops among 36 sites, in 16,257 force calls. The path repeats after 12.0 Å. DFT was run at 4 of its 5 tops, and at 1 of rival paths.", "highest_top": {"energy_above_the_free_gas_eV": {"r²SCAN+rVV10": 0.06, "rev-vdW-DF2": 0.08, "PBE0-D3(BJ)": 0.04, "r²SCAN": 0.14}, "r²SCAN+rVV10": {"zero-point_energy_above_the_free_gas's_eV": 0.08, "gas's_wavenumbers_per_cm": [220, 270, 330, 440, 4400], "gas's_bonds_Å": [0.743], "nearest_contacts_Å": "H···H 2.34, H···H 2.36, H···H 2.45, H···H 2.48, H···H 2.50, H···O 2.58", "gas's_Bader_charge": 0.0, "from_its_centre_to_the_untouched_film's_nearest_atom_Å": 2.02, "film's_largest_move_Å": "H 0.52", "film's_strain_energy_eV": 0.05, "film's_bonds_changed": "none", "gas's_atoms_from_its_centre_Å": "H 0.37 -0.01 0.03; H -0.37 0.01 -0.03", "film's_atoms_within_4_Å_of_that_centre": "H 0.68 0.67 -2.19; H -0.23 -1.26 2.12; H 0.25 2.47 -0.09; H -1.53 -0.07 2.03; H -1.55 -2.11 -0.39; H 0.30 -1.04 -2.43; C -0.81 -0.54 2.71; O 2.85 0.62 0.36; C 0.92 -0.22 -2.78; H -2.63 -0.87 -1.03; H -0.12 0.24 3.05; C 1.07 2.86 0.52; H 0.87 2.61 1.57; C -2.60 -1.81 -0.48; H 1.96 -0.47 -2.56; H -2.15 1.34 -2.06; H -1.70 2.74 1.13; H -2.98 -1.65 0.53; Si 2.69 2.20 -0.04; H -2.98 1.80 0.34; C -2.78 2.54 1.12"}}, "barrier_to_diffusion_eV": {"r²SCAN+rVV10": 0.18, "rev-vdW-DF2": 0.22, "PBE0-D3(BJ)": 0.18, "r²SCAN": 0.18}, "the_step_across_that_top_in_r²SCAN+rVV10": {"gas's_move_Å": 3.2, "film's_largest_move_Å": 0.6, "smallest_ring_found_that_the_gas_passes_through": "our search found none, but can miss a large one", "top_above_the_minima_on_its_two_sides,_at_the_relaxations'_settings_eV": [0.18, 0.0]}}, "cell 2": {"search": "The potential tried 74 windows and relaxed 41 hops among 46 sites, in 22,850 force calls. The path repeats after 11.8 Å. DFT was run at 1 of its 4 tops, and at 10 of rival paths.", "highest_top": {"energy_above_the_free_gas_eV": {"r²SCAN+rVV10": 0.27, "rev-vdW-DF2": 0.32, "PBE0-D3(BJ)": 0.28, "r²SCAN": 0.37}, "r²SCAN+rVV10": {"it_is": "a converged saddle", "zero-point_energy_above_the_free_gas's_eV": 0.08, "gas's_wavenumbers_per_cm": [200, 310, 360, 470, 4410], "gas's_bonds_Å": [0.742], "nearest_contacts_Å": "H···H 2.02, H···H 2.20, H···H 2.32, H···H 2.41, H···H 2.53, H···H 2.53", "gas's_Bader_charge": 0.0, "from_its_centre_to_the_untouched_film's_nearest_atom_Å": 1.32, "film's_largest_move_Å": "H 1.27", "film's_strain_energy_eV": 0.22, "film's_bonds_changed": "none", "gas's_atoms_from_its_centre_Å": "H -0.37 -0.03 0.01; H 0.37 0.03 -0.01", "film's_atoms_within_4_Å_of_that_centre": "H 0.98 0.76 -1.79; H 0.21 -2.06 0.98; H -1.28 1.71 1.01; H -0.53 2.46 -0.42; H -0.36 0.34 2.51; H -0.77 -2.52 -0.42; H 2.18 -1.42 0.65; C -0.65 -2.64 0.66; C -0.99 2.66 0.56; O -2.73 -0.71 1.21; C 1.98 0.80 -2.23; H 0.93 -0.80 2.94; H 2.46 -0.16 -2.04; H 2.18 -2.30 -0.88; H -2.31 1.58 -1.78; C 0.11 -0.19 3.34; H 2.55 1.57 -1.71; Si -2.16 -2.19 1.60; C 2.74 -2.15 0.05; H 0.22 -2.21 -2.82; H 3.23 0.59 1.71; H -1.91 3.22 0.38; H -0.42 -3.70 0.85; O 1.55 2.96 1.87"}}, "barrier_to_diffusion_eV": {"r²SCAN+rVV10": 0.34, "rev-vdW-DF2": 0.41, "PBE0-D3(BJ)": 0.38, "r²SCAN": 0.37}, "the_step_across_that_top_in_r²SCAN+rVV10": {"gas's_move_Å": 5.5, "film's_largest_move_Å": 1.6, "smallest_ring_found_that_the_gas_passes_through": "our search found none, but can miss a large one", "top_above_the_minima_on_its_two_sides,_at_the_relaxations'_settings_eV": [0.28, 0.35]}}, "cell 3": {"search": "The potential tried 74 windows and relaxed 76 hops among 53 sites, in 31,262 force calls. The path repeats after 11.7 Å. DFT was run at 6 of its 9 tops, and at 10 of rival paths.", "highest_top": {"energy_above_the_free_gas_eV": {"r²SCAN+rVV10": 0.17, "rev-vdW-DF2": 0.22, "PBE0-D3(BJ)": 0.17, "r²SCAN": 0.26}, "r²SCAN+rVV10": {"it_is": "a converged saddle", "zero-point_energy_above_the_free_gas's_eV": 0.08, "gas's_wavenumbers_per_cm": [190, 300, 350, 400, 4390], "gas's_bonds_Å": [0.744], "nearest_contacts_Å": "H···H 2.20, H···H 2.31, H···O 2.41, H···C 2.81, H···O 2.85, H···O 2.87", "gas's_Bader_charge": 0.0, "from_its_centre_to_the_untouched_film's_nearest_atom_Å": 1.28, "film's_largest_move_Å": "H 2.03", "film's_strain_energy_eV": 0.19, "film's_bonds_changed": "none", "gas's_atoms_from_its_centre_Å": "H 0.25 -0.26 -0.09; H -0.25 0.26 0.09", "film's_atoms_within_4_Å_of_that_centre": "H -0.21 1.25 -2.00; H -2.39 0.27 -0.46; O 2.44 -0.80 0.77; O -1.33 -0.71 2.54; C 0.39 0.98 -2.87; C -3.05 0.33 0.41; O 1.14 0.13 2.87; H 0.16 -0.06 -3.13; O -0.79 1.85 2.42; H -0.82 -2.18 -2.25; Si -0.41 0.47 3.19; O 2.87 0.20 -1.60; H -2.11 -0.97 -2.37; Si -2.69 -0.96 1.69; H -2.94 1.33 0.85; Si 2.15 -1.03 2.36; Si 3.50 0.07 -0.10; H 0.49 -2.82 2.14; Si 2.20 1.27 -2.63; O -2.55 -2.44 1.02; C -1.73 -1.90 -2.80; H 3.00 2.28 0.88; H 1.45 -2.13 -2.89"}}, "barrier_to_diffusion_eV": {"r²SCAN+rVV10": 0.27, "rev-vdW-DF2": 0.34, "PBE0-D3(BJ)": 0.29, "r²SCAN": 0.29}, "the_step_across_that_top_in_r²SCAN+rVV10": {"gas's_move_Å": 4.5, "film's_largest_move_Å": 2.2, "smallest_ring_found_that_the_gas_passes_through": "Si₁₂O₁₂", "top_above_the_minima_on_its_two_sides,_at_the_relaxations'_settings_eV": [0.29, 0.09]}}, "cell 4": {"search": "The potential tried 71 windows and relaxed 25 hops among 50 sites, in 14,048 force calls. The path repeats after 12.4 Å. DFT was run at 3 of its 4 tops, and at 1 of rival paths.", "highest_top": {"energy_above_the_free_gas_eV": {"r²SCAN+rVV10": 0.07, "rev-vdW-DF2": 0.09, "PBE0-D3(BJ)": 0.03, "r²SCAN": 0.14}, "r²SCAN+rVV10": {"zero-point_energy_above_the_free_gas's_eV": 0.05, "gas's_wavenumbers_per_cm": [140, 160, 190, 400, 4400], "gas's_bonds_Å": [0.743], "nearest_contacts_Å": "H···H 2.20, H···H 2.25, H···H 2.38, H···H 2.41, H···H 2.46, H···H 2.85", "gas's_Bader_charge": 0.0, "from_its_centre_to_the_untouched_film's_nearest_atom_Å": 1.74, "film's_largest_move_Å": "H 1.01", "film's_strain_energy_eV": 0.06, "film's_bonds_changed": "none", "gas's_atoms_from_its_centre_Å": "H -0.08 0.13 0.34; H 0.08 -0.13 -0.34", "film's_atoms_within_4_Å_of_that_centre": "H -0.51 -2.22 0.02; H 1.13 -1.07 1.80; H 0.71 2.34 -0.23; H -1.06 2.33 -0.18; H 0.07 -1.12 -2.51; C -0.18 2.90 -0.50; H 1.54 -0.17 -2.78; C -0.77 -3.04 -0.65; H -0.16 -2.95 -1.56; C 0.67 -0.62 -3.27; C 1.50 -1.40 2.78; H 0.84 1.58 2.97; H -1.82 -2.92 -0.94; O -0.67 1.89 -3.13; H 0.97 -0.84 3.56; H 2.25 -2.69 -1.56; H -0.17 3.85 0.03; H -1.46 -0.48 3.62; H 3.56 0.88 1.51; Si -0.29 3.23 -2.31; H 1.25 -2.46 2.89"}}, "barrier_to_diffusion_eV": {"r²SCAN+rVV10": 0.16, "rev-vdW-DF2": 0.2, "PBE0-D3(BJ)": 0.15, "r²SCAN": 0.17}, "the_step_across_that_top_in_r²SCAN+rVV10": {"gas's_move_Å": 4.1, "film's_largest_move_Å": 1.1, "smallest_ring_found_that_the_gas_passes_through": "our search found none, but can miss a large one", "top_above_the_minima_on_its_two_sides,_at_the_relaxations'_settings_eV": [0.11, 0.13]}}, "cell 5": {"search": "The potential tried 74 windows and relaxed 69 hops among 63 sites, in 34,720 force calls. The path repeats after 11.8 Å. DFT was run at 4 of its 9 tops, and at 4 of rival paths.", "highest_top": {"energy_above_the_free_gas_eV": {"r²SCAN+rVV10": 0.14, "rev-vdW-DF2": 0.13, "PBE0-D3(BJ)": 0.11, "r²SCAN": 0.21}, "r²SCAN+rVV10": {"it_is": "a converged saddle", "zero-point_energy_above_the_free_gas's_eV": 0.07, "gas's_wavenumbers_per_cm": [220, 300, 320, 330, 4390], "gas's_bonds_Å": [0.744], "nearest_contacts_Å": "H···H 2.26, H···H 2.28, H···H 2.42, H···H 2.44, H···H 2.49, H···H 2.60", "gas's_Bader_charge": 0.0, "from_its_centre_to_the_untouched_film's_nearest_atom_Å": 2.13, "film's_largest_move_Å": "H 1.92", "film's_strain_energy_eV": 0.16, "film's_bonds_changed": "none", "gas's_atoms_from_its_centre_Å": "H -0.27 0.24 0.08; H 0.27 -0.24 -0.08", "film's_atoms_within_4_Å_of_that_centre": "H -0.95 -1.56 -1.46; H 1.46 1.75 0.83; H 0.85 1.49 -1.78; H 1.77 -1.91 0.33; H -0.02 -1.59 2.12; H -2.60 -0.45 0.28; H 0.64 -0.02 2.62; H -0.38 0.76 -2.82; O -1.54 2.31 1.19; H -2.88 0.70 -1.03; C 0.23 1.65 -2.67; C 0.36 -1.02 2.97; C 1.21 2.81 0.94; H 2.64 -1.45 -1.15; C -3.22 0.40 -0.03; C -1.16 -2.01 -2.44; H 1.04 3.22 -0.07; C 2.55 -2.21 -0.37; H -0.45 2.49 -2.46; Si -0.31 3.07 1.93; H -1.64 -1.24 -3.06; Si -3.08 1.77 1.21; H -0.46 -0.89 3.68; H 3.76 0.30 0.81"}}, "barrier_to_diffusion_eV": {"r²SCAN+rVV10": 0.24, "rev-vdW-DF2": 0.26, "PBE0-D3(BJ)": 0.24, "r²SCAN": 0.24}, "the_step_across_that_top_in_r²SCAN+rVV10": {"gas's_move_Å": 0.8, "film's_largest_move_Å": 3.3, "top_above_the_minima_on_its_two_sides,_at_the_relaxations'_settings_eV": [0.17, 0.18]}}}, "run_times": ["r²SCAN+rVV10 relaxation and vibrations of the free gas, in VASP (2 atoms): 198 s on 16 vCPUs (AMD EPYC).", "single points in r²SCAN+rVV10, then rev-vdW-DF2, then r²SCAN, then PBE0-D3(BJ), in VASP, 16 runs (2 to 145 atoms): 162 to 1,418 s each on 16 vCPUs (AMD EPYC, Intel Xeon).", "r²SCAN+rVV10 relaxation of the film alone, in VASP, 9 runs (143 atoms): 229 to 695 s each on 16 vCPUs (AMD EPYC, Intel Xeon).", "the search for sites and paths with the learned potential PET-MAD-S 1.6, 5 runs (145 atoms): 2,276 to 4,882 s each on 16 vCPUs (AMD EPYC, Intel Xeon).", "r²SCAN+rVV10 relaxation of the gas at a site, in VASP, 20 runs (145 atoms): 149 to 458 s each on 16 vCPUs (AMD EPYC, Intel Xeon).", "r²SCAN+rVV10 search for the saddle at a top, in VASP, 44 runs (145 atoms): 287 to 1,595 s each on 16 vCPUs (AMD EPYC, Intel Xeon).", "r²SCAN+rVV10 relaxations from both sides of the highest top, in VASP, 5 runs (145 atoms): 922 to 1,667 s each on 16 vCPUs (AMD EPYC, Intel Xeon).", "single points in r²SCAN+rVV10, in VASP, 10 runs (143 atoms): 220 to 440 s each on 16 vCPUs (AMD EPYC, Intel Xeon).", "r²SCAN+rVV10 vibrations of the gas in the held film, in VASP, 10 runs (145 atoms): 475 to 712 s each on 16 vCPUs (AMD EPYC, Intel Xeon)."]}